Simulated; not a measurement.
{"material": "amorphous In₅₂Si₂₇W₁₆Ga₅ oxide", "family": "amorphous oxide semiconductors", "design": {"base": "In", "second": "W", "second_percent": 16, "third": "Si", "third_percent": 27, "fourth": "Ga", "fourth_percent": 5}, "nominal_atomic_percent": {"Ga": 1.74, "In": 18.09, "O": 65.22, "Si": 9.39, "W": 5.57}, "method": "One cell of this glass, which learned potentials quenched from the melt and DFT then relaxed. One cell's values scatter about the glass's. Springs kept the hot anions from pairing. So fast a quench leaves more disorder than a real glass has, and the composition may really crystallise or unmix. VASP then calculated the cells in r²SCAN+rVV10 at one k-point, without spin. A cell counts as relaxed if no force is over 0.15 eV/Å. A learned potential proposes how the ions follow a strain or a field, and directions in which it slides are pinned. That can leave one cell's modulus a fifth too high. The moduli are Voigt's averages, an upper bound. Neighbours are counted within 1.32 times the cation's usual distance to its three nearest anions, and their means are over the cations. The mean bond length averages each kind of bond's median. The formation energy is from the elements' crystals and molecules, whose runs had their own cutoff and k-meshes, with no correction. The electrons' responses are plain r²SCAN's. The spectrum is of independent electrons on a finer mesh, with the empty bands raised by HSE06's shift. Tauc's line is fitted where α is 30,000 to 200,000 per cm, and no gap is given where it ends well below the cells' lowest transitions. The index is at 633 nm, from ε∞ in a finite field, with that spectrum's dispersion.", "check_against_measurements": {"summary": "Against measurements on dense films and bulk glasses of oxides and oxynitrides, this method's mean error, and its root-mean-square error in a change, were: density 1% low and 5% (45 cases); Young's modulus 18% low and 21% (29 cases); index 1% high and 3% (34 cases); dielectric constant κ 3% low and 37% (76 cases); Tauc gap 13% low and 23% (31 cases, and 1 with no value). Over amorphous materials of all sorts, they were 1% high and 2% for 50 bond lengths, and 1% high and 13% for 53 coordination numbers. No formation energy or thermal conductivity was compared.", "properties": {"density": {"bar": "met", "least_change_taken_as_resolved": "12%"}, "Young's modulus": {"bar": "missed, with an error in a change of 21% (23% among films), against a bar of 11% and 64% for predicting no change", "least_change_taken_as_resolved": "26%"}, "refractive index": {"bar": "missed, with an error in a change of 4.1% among films, against a bar of 3.5% and 19% for predicting no change", "least_change_taken_as_resolved": "7%"}, "dielectric constant κ": {"bar": "missed, with an error in a change of 37% (45% among films), against a bar of 15% and 90% for predicting no change", "least_change_taken_as_resolved": "57%"}, "mean bond length": {"bar": "missed, with an error in a change of 2.7% among films, against a bar of 2% and 22% for predicting no change", "least_change_taken_as_resolved": "4%"}, "mean coordination number": {"bar": "missed, with an error in a change of 13% (15% among films), against a bar of 10% and 69% for predicting no change", "least_change_taken_as_resolved": "17%"}}}, "atoms_in_the_cell": {"Ga": 2, "In": 18, "O": 65, "Si": 10, "W": 5}, "density_g_per_cm3": 5.508, "youngs_modulus_gpa": 80.653, "mean_coordination": 4.943, "mean_bond_length_angstrom": 1.966, "formation_energy_ev_per_atom": -2.2, "bulk_modulus_gpa": 69.307, "shear_modulus_gpa": 30.877, "failures": [], "structure_from_the_learned_potential": {"cubic_cell_side_angstrom": 11.078, "positions_angstrom": {"Ga": [[0.87, 4.635, 1.432], [9.538, 9.371, 10.875]], "In": [[2.791, 0.084, 8.009], [1.012, 9.031, 2.402], [6.114, 0.381, 8.469], [3.873, 5.113, 10.864], [7.359, 3.367, 4.989], [4.978, 7.613, 7.689], [10.685, 1.128, 4.215], [9.319, 2.009, 7.405], [7.101, 7.237, 4.664], [2.582, 1.157, 3.167], [0.232, 1.26, 10.744], [6.388, 4.7, 7.57], [3.353, 1.05, 0.158], [0.95, 7.258, 10.908], [3.317, 6.289, 2.776], [7.894, 0.097, 4.695], [1.506, 5.879, 8.011], [5.223, 9.707, 2.417]], "O": [[6.539, 7.775, 2.693], [8.062, 0.082, 7.404], [9.208, 6.718, 4.589], [2.202, 5.821, 9.965], [1.25, 10.621, 3.699], [4.185, 2.84, 10.703], [0.672, 6.52, 6.2], [5.496, 4.555, 9.502], [8.532, 5.245, 9.699], [11.0, 4.641, 8.797], [4.827, 3.885, 6.443], [3.585, 5.43, 4.556], [0.353, 3.282, 0.234], [7.795, 3.328, 7.06], [7.499, 9.284, 5.523], [0.338, 8.956, 7.189], [7.862, 9.6, 0.579], [1.079, 2.547, 4.215], [2.105, 4.084, 6.322], [7.435, 5.462, 2.148], [4.633, 10.378, 4.826], [1.692, 0.012, 6.261], [5.04, 9.082, 0.49], [10.378, 9.895, 9.322], [1.92, 0.942, 9.608], [10.766, 8.614, 0.901], [7.002, 10.559, 2.899], [4.416, 7.339, 9.73], [6.891, 5.4, 5.516], [8.972, 7.864, 9.718], [4.461, 10.92, 9.791], [9.721, 0.225, 0.423], [0.468, 5.552, 3.079], [6.354, 3.671, 0.66], [6.863, 6.673, 8.348], [2.003, 7.412, 1.658], [10.779, 5.593, 0.304], [6.282, 1.369, 5.18], [9.818, 2.411, 9.487], [8.927, 3.697, 0.732], [6.993, 6.944, 0.019], [8.985, 1.792, 5.255], [4.101, 0.318, 1.975], [5.165, 7.888, 5.638], [1.59, 1.076, 1.32], [0.23, 7.349, 8.939], [9.26, 0.409, 2.957], [6.446, 9.359, 8.03], [7.028, 1.206, 0.768], [0.435, 8.125, 4.263], [3.883, 8.398, 3.379], [2.672, 4.646, 1.545], [7.631, 3.025, 3.001], [4.562, 0.736, 7.068], [3.67, 1.778, 4.741], [10.287, 10.404, 5.302], [10.718, 4.422, 5.275], [9.038, 8.521, 7.366], [2.6, 8.75, 5.614], [0.191, 2.266, 6.721], [6.529, 2.119, 9.382], [4.915, 6.152, 1.37], [3.52, 6.033, 7.208], [2.301, 9.137, 10.755], [3.567, 9.188, 8.221]], "Si": [[5.755, 3.146, 10.327], [7.798, 6.718, 9.716], [7.622, 3.898, 1.656], [7.812, 9.527, 7.123], [4.039, 8.836, 4.939], [3.601, 4.836, 6.031], [6.479, 6.617, 1.523], [0.801, 3.32, 5.68], [4.765, 0.871, 5.434], [10.275, 8.521, 8.452]], "W": [[10.019, 4.179, 10.219], [10.897, 6.231, 4.65], [0.837, 9.622, 5.638], [3.948, 9.035, 10.156], [8.127, 0.096, 1.456]]}}, "structure_relaxed_by_dft": {"cubic_cell_side_angstrom": 11.026, "positions_angstrom": {"Ga": [[0.888, 4.581, 1.413], [9.497, 9.306, 10.88]], "In": [[2.744, 0.077, 7.935], [1.157, 9.008, 2.348], [6.086, 0.388, 8.458], [3.864, 5.123, 10.81], [7.376, 3.348, 4.964], [4.942, 7.563, 7.684], [10.638, 1.118, 4.057], [9.3, 1.971, 7.349], [7.067, 7.199, 4.67], [2.585, 1.205, 3.163], [0.194, 1.21, 10.671], [6.398, 4.649, 7.564], [3.294, 1.07, 0.157], [0.932, 7.196, 10.859], [3.298, 6.197, 2.789], [7.9, 0.083, 4.662], [1.495, 5.827, 7.965], [5.163, 9.647, 2.432]], "O": [[6.508, 7.756, 2.705], [8.052, 0.083, 7.378], [9.163, 6.695, 4.512], [2.151, 5.726, 9.925], [1.282, 10.58, 3.676], [4.156, 2.823, 10.609], [0.644, 6.534, 6.186], [5.481, 4.581, 9.483], [8.47, 5.203, 9.687], [10.906, 4.637, 8.733], [4.807, 3.805, 6.503], [3.652, 5.347, 4.549], [0.38, 3.246, 0.188], [7.863, 3.369, 7.011], [7.465, 9.233, 5.503], [0.34, 9.013, 7.171], [7.815, 9.465, 0.67], [1.076, 2.548, 4.184], [2.087, 4.084, 6.297], [7.437, 5.436, 2.127], [4.598, 10.35, 4.811], [1.682, 0.073, 6.161], [5.035, 9.012, 0.51], [10.33, 9.883, 9.32], [1.891, 0.946, 9.541], [10.746, 8.571, 0.948], [6.884, 10.621, 2.891], [4.328, 7.297, 9.713], [6.835, 5.359, 5.491], [8.953, 7.824, 9.697], [4.441, 10.877, 9.769], [9.557, 0.271, 0.362], [0.556, 5.531, 3.074], [6.328, 3.617, 0.66], [6.838, 6.648, 8.31], [2.066, 7.341, 1.603], [10.698, 5.547, 0.326], [6.301, 1.361, 5.204], [9.761, 2.378, 9.432], [8.903, 3.604, 0.746], [6.949, 6.93, 0.024], [8.999, 1.794, 5.193], [4.021, 0.286, 1.956], [5.143, 7.863, 5.632], [1.516, 1.047, 1.335], [0.277, 7.359, 8.885], [9.179, 0.398, 2.867], [6.419, 9.32, 8.021], [6.781, 1.046, 0.587], [0.477, 8.096, 4.202], [3.807, 8.353, 3.391], [2.693, 4.553, 1.544], [7.567, 2.969, 2.975], [4.534, 0.738, 7.05], [3.707, 1.835, 4.704], [10.212, 10.355, 5.213], [10.658, 4.418, 5.244], [9.01, 8.478, 7.342], [2.58, 8.724, 5.646], [0.221, 2.268, 6.73], [6.507, 2.193, 9.23], [4.904, 6.11, 1.397], [3.513, 6.0, 7.182], [2.272, 9.176, 10.772], [3.535, 9.146, 8.204]], "Si": [[5.727, 3.138, 10.263], [7.764, 6.689, 9.68], [7.59, 3.866, 1.647], [7.78, 9.483, 7.102], [4.009, 8.805, 4.946], [3.616, 4.775, 6.036], [6.459, 6.596, 1.531], [0.786, 3.308, 5.655], [4.767, 0.899, 5.423], [10.251, 8.518, 8.421]], "W": [[9.964, 4.132, 10.168], [10.861, 6.227, 4.612], [0.83, 9.605, 5.579], [3.914, 9.021, 10.144], [7.976, 0.095, 1.393]]}}, "run_times": ["melt and quench on the learned potential PET-MAD-S 1.6 (with VASP's single points, to correct its pressure), 6 runs (100 to 101 atoms): 2,489 to 4,967 s each on 16 vCPUs (AMD EPYC, Intel Xeon).", "r²SCAN+rVV10 relaxation in VASP, 6 runs (100 to 101 atoms): 2,853 to 6,741 s each on 16 vCPUs (AMD EPYC, Intel Xeon).", "r²SCAN response to a field in VASP, 4 runs (100 to 101 atoms): 1,956 to 3,942 s each on 16 vCPUs (AMD EPYC, Intel Xeon).", "r²SCAN+rVV10 force constants in VASP, 4 runs (100 to 101 atoms): 1,254 to 3,537 s each on 16 vCPUs (AMD EPYC, Intel Xeon).", "r²SCAN+rVV10 elastic constants in VASP, 6 runs (100 to 101 atoms): 2,045 to 3,767 s each on 16 vCPUs (AMD EPYC, Intel Xeon).", "HSE06 levels in VASP, 4 runs (100 to 101 atoms): 247 to 347 s each on 16 vCPUs (AMD EPYC, Intel Xeon).", "r²SCAN optical spectrum in VASP, 4 runs (100 to 101 atoms): 1,043 to 2,329 s each on 16 vCPUs (AMD EPYC, Intel Xeon)."]}